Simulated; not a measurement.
{"formula": "Sc2HfNi4Ge4", "space_group": "Immm", "property": "relaxed structure and formation energy", "method": {"name": "r²SCAN", "program": "dft", "known_error": "On alloys and other crystals with few anions or none in our tests, it missed measured formation enthalpies by 0.05 eV per atom and volumes by 1.5% on average. Its competing phases and elements may have used any of our builds. Put on one zero, their energies agreed within 0.13 meV per atom in nine of ten, but about one magnetic run in fifty ended in another state."}, "notes": ["A learned potential took the relaxation's first steps, and DFT finished it. No distortion of lower symmetry was looked for, except any that an order of spins or orbitals brings, so the crystal may be unstable against one.", "The values with spin–orbit coupling rest on a further run, with no atom moved. All the others leave it out.", "The hull is built from a list of measured and predicted phases of these elements, in the same method. Most of those were relaxed by a learned potential and then loosely by DFT, which in a few left the potential's cell as it was.", "In our tests the cohesive energies of 22 transition metals missed by 0.4 eV per atom on average, and a compound carries its elements' errors in proportion.", "The states at the Fermi level are averaged over about 0.1 eV.", "A label such as Ge1 counts that element's sites, in the structure's order.", "Our list of phases has no other structure of this formula, so none was compared."], "values": {"formation_energy_eV_per_atom": -0.725, "energy_above_hull_meV_per_atom": 21, "cohesive_energy_eV_per_atom": 5.14, "band_gap_eV": 0.0, "states_at_fermi_level_per_eV_per_atom": 0.61, "unenhanced_sommerfeld_coefficient_mJ_per_K2_per_mol_of_atoms": 1.44, "density_g_per_cm3": 8.1, "volume_Å3_per_atom": 14.8, "magnetic_order": "none", "formation_energy_with_spin_orbit_eV_per_atom": -0.724, "band_gap_with_spin_orbit_eV": 0.0, "states_at_fermi_level_with_spin_orbit_per_eV_per_atom": 0.61, "dimensions_of_bonding": 3, "is_polar": false, "nearest_neighbours_Å": {"Ni–Ge": 2.38, "Hf–Ge": 2.76, "Sc–Ge": 2.78}, "neighbours": {"Sc": "6 Ge (2 at 2.78 and 4 at 2.86 Å), 6 Ni (2 at 2.81 and 4 at 2.85 Å), 1 Sc at 3.27 Å and 2 Hf at 3.65 Å [2 more Ge at 3.47 Å]", "Hf": "6 Ge (4 at 2.76 and 2 at 2.79 Å), 8 Ni at 3.26 Å and 4 Sc at 3.65 Å", "Ni": "4 Ge (3 at 2.38 and 1 at 2.40 Å), 3 Ni (1 at 2.57 and 2 at 2.77 Å), 3 Sc (1 at 2.81 and 2 at 2.85 Å) and 2 Hf at 3.26 Å", "Ge1": "2 Ni at 2.38 Å (147° apart), 1 Ge at 2.62 Å, 2 Hf at 2.76 Å and 4 Sc at 2.86 Å", "Ge2": "6 Ni (4 at 2.38 and 2 at 2.40 Å), 2 Sc at 2.78 Å and 1 Hf at 2.79 Å"}, "shortest_distances_of_other_pairs_Å": {"Hf–Hf": 3.88}, "lowest_mixture_of_other_formulas": [{"formula": "Sc3Ni4Ge4", "space_group": "Immm", "share_of_atoms": 0.5, "formation_energy_eV_per_atom": -0.764, "structure_is_from": "the Materials Project"}, {"formula": "ScHf2Ni4Ge4", "space_group": "Immm", "share_of_atoms": 0.5, "formation_energy_eV_per_atom": -0.728, "structure_is_from": "OQMD"}], "energy_above_that_mixture_meV_per_atom": 21}, "structure": {"cell": {"a": 3.881, "b": 6.534, "c": 12.837}, "sites": [["Sc", "4i", 0, 0, 0.3727], ["Hf", "2b", 0, 0.5, 0.5], ["Ni", "8l", 0, 0.1966, 0.1778], ["Ge", "4g", 0, 0.2993, 0], ["Ge", "4j", 0.5, 0, 0.2174]], "relaxed_in": "r²SCAN", "before_relaxation": {"source": "a calculated one from the Open Quantum Materials Database", "space_group": "Immm", "cell": {"a": 3.907, "b": 6.576, "c": 12.946}, "sites": [["Sc", "4i", 0, 0, 0.3728], ["Hf", "2b", 0, 0.5, 0.5], ["Ni", "8l", 0, 0.1971, 0.1771], ["Ge", "4g", 0, 0.2999, 0], ["Ge", "4j", 0.5, 0, 0.2169]]}}, "notes_on_the_results": {"notes": ["The formation energy is relative to hcp Sc (ferromagnetic in r²SCAN, unlike the real metal; the moments lower that metal by about 40 meV per Sc atom), hcp Hf, ferromagnetic fcc Ni and diamond Ge.", "No lower state came from starting with parallel or opposed spins."]}, "run_times": {"relaxation_and_ground_state": ["The learned potential PET-OMat, first guess at the structure, which DFT may not use (11 atoms): 9 s on 4 vCPUs (AMD EPYC).", "r²SCAN single point, 8 runs (11 atoms): from 11 s (192 k-points, light settings) to 31 s (512 k-points) on 4 vCPUs (AMD EPYC), summing to 3.0 min.", "r²SCAN single point, 3 runs (spin-polarised, light settings): from 11 s (11 atoms, 192 k-points) to 21 s (22 atoms, 96 k-points) on 16 vCPUs (AMD EPYC), summing to 51 s.", "r²SCAN relaxation (11 atoms, 240 k-points, 5 steps): 11 s on 16 vCPUs (AMD EPYC).", "r²SCAN single point with band energies (11 atoms, 288 k-points, bands at 210 k-points): 14 s on 16 vCPUs (AMD EPYC).", "r²SCAN single point with density of states (11 atoms, 135 k-points, 1,080-point k-mesh for the density of states): 13 s on 16 vCPUs (AMD EPYC).", "r²SCAN+SOC single point with density of states (11 atoms, 135 k-points, 1,080-point k-mesh for the density of states): 35 s on 16 vCPUs (AMD EPYC).", "Together these used 46 vCPU-minutes."]}}